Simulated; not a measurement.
{"formula": "LiTlInCl6", "space_group": "P312", "property": "magnetic ground state among collinear orders", "method": {"name": "r²SCAN+rVV10", "program": "dft", "known_error": "On oxides and halides that come out as metals without a U in our tests, it told rightly whether a magnet has a net moment or is an antiferromagnet in 25 of 44, and gave moments to 32 of 38 that have no magnetic order. Its competing phases and elements may have used any of our builds. Put on one zero, their energies agreed within 0.13 meV per atom in nine of ten, but about one magnetic run in fifty ended in another state."}, "notes": ["The moments are spins alone, and a site's is that within a sphere whose radius is about 0.4 of its atom's shortest bond.", "The values with spin–orbit coupling rest on a further run, with no atom moved and the spins started along c. All the others leave it out.", "Without a U, r²SCAN+rVV10 can turn an insulating oxide or halide with moments into a metal.", "r²SCAN+rVV10 can give a metal moments that are too large, or that the real one lacks, and can choose the wrong order."], "caution": "Some of these results are doubtful; see the notes after them.", "structure": {"cell": {"a": 6.5, "c": 6.048}, "sites": [["Li", "1a", 0, 0, 0], ["Tl", "1d", "1/3", "2/3", 0.5], ["In", "1e", "2/3", "1/3", 0], ["Cl", "6l", 0.3333, 0.0253, 0.2342]], "relaxed_in": "r²SCAN+rVV10", "starting_structure": "a calculated one from the Alexandria database"}, "values": {"magnetic_order": "antiferromagnetic", "kind_of_order_is_decided_in_this_method": true, "net_moment_μB_per_formula_unit": 0.0, "site_moments_μB": {"Tl": [0.21, -0.21], "Cl": [0.05, -0.05]}, "with_spin_orbit": {"sizes_of_spin_moments_μB": {"Tl": 0.19}}, "without_it_on_the_same_k_points": {"sizes_of_spin_moments_μB": {"Tl": 0.19}}, "list_of_orders": [{"order": "the ground state's order (spins opposed in all of the Tl–Tl pairs at 6.05 Å and none at 6.50 Å)", "energy_meV_per_magnetic_atom": -22}, {"order": "spins opposed in none of the Tl–Tl pairs at 6.05 Å and 2/3 at 6.50 Å", "energy_meV_per_magnetic_atom": -4.0}, {"order": "parallel spins (0.1 μB on Tl)", "energy_meV_per_magnetic_atom": -3.6}, {"order": "no moments", "energy_meV_per_magnetic_atom": 0}]}, "ground_state": {"method": "r²SCAN+rVV10", "program": "dft", "energy_above_hull_meV_per_atom": 68}, "notes_on_the_results": {"notes": ["By their coarse meshes of k-points, the list's energies can be several meV off.", "Spins are opposed in all of the Tl–Tl pairs at 6.05 Å and in none at 6.50 Å. The spins form alternating (001) layers, 6.0 Å apart.", "This is the lowest state found from five collinear starts. The list's distances and energies, per Tl, are from rougher runs with fewer k-points, on the structure relaxed from parallel spins. With the full k-points, and relaxed only where that promised a gain, this state lies 17.1 meV per Tl below the state without moments. Relaxing this order promised next to no gain, so its structure is the one to which the parallel start relaxed.", "By the formula's charges, its Tl has a partly filled s shell, so in the real crystal those ions may split into two valences, and have no moments. In our tests the lowest forms of BaBiO₃, SrBiO₃ and BiO₂ had two Bi sites and no moments."]}}